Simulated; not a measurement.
{"formula": "Ba3MgSn2O9", "space_group": "P-3m1", "property": "magnetocrystalline anisotropy and orbital moments", "method": {"name": "r²SCAN with spin–orbit coupling, by second variation with a local stand-in for r²SCAN's exchange–correlation kernel in the spins' response", "program": "dft", "known_error": "On 20 ferromagnetic metals in our tests, given their measured structures and orders, it had the measured easy direction for 15 and the anisotropy constant within a factor of two for 10, but another order can reverse its sign."}, "notes": ["These values belong to the calculated collinear order, which may well not be the real one, and another order would have others.", "The finest k-mesh has 1,920 points, with 122 empty bands and a smearing of 0.1 eV.", "An element's sites are numbered as they come in the structure.", "The remaining notes are on the crystal's structure and ground state.", "r²SCAN can give a metal moments that are too large, or that the real one lacks, and can choose the wrong order."], "caution": "The crystal's structure or ground state is in some doubt; see the notes after the results.", "structure": {"cell": {"a": 5.816, "c": 7.243}, "sites": [["Ba", "1a", 0, 0, 0], ["Ba", "2d", "1/3", "2/3", 0.3402], ["Mg", "1b", 0, 0, 0.5], ["Sn", "2d", "1/3", "2/3", 0.835], ["O", "3e", 0.5, 0, 0], ["O", "6i", 0.168, 0.832, 0.669]], "relaxed_in": "r²SCAN", "starting_structure": "a calculated one from the Alexandria database"}, "values": {"anisotropy_constant_MJ_per_m3": null}, "ground_state": {"method": "r²SCAN", "program": "dft", "energy_above_hull_meV_per_atom": 110, "magnetic_order": "ferromagnetic", "kind_of_order_is_decided_in_this_method": false}, "notes_on_the_results": {"notes": ["None of the figures below is given as a value, since it is an oxide or a halide that comes out as a metal, which is often false and then spoils the anisotropy.", "Spin–orbit coupling is added to the collinear state by second variation. In r²SCAN the spin moments within atomic spheres are O1 0.07, O2 0.29 μB. The net spin moment gives μ₀M = 0.11 T.", "The spins come out lying in the plane at right angles to c. Along c they cost 0.0118 meV per magnetic atom more, so K = −0.053 MJ/m³, to within about 0.006 from the k-points and their smearing.", "Orbital moments within atomic spheres, in second variation, with the spins along c and then along a, and positive where parallel to the atom's spin: O2 0.007 and 0.005 μB.", "The remaining notes are on the crystal's structure and ground state.", "The magnetic order is undecided, since the lowest states are too close to rank with confidence.", "The ground state's Fermi level lies about 0.4 eV below a gap of about 3.0 eV, with 2 holes between them for every 15 atoms. The crystal's carriers and moments are those of holes in its anions' p bands. A functional without exact exchange spreads such holes too far, and so can a hybrid on the same symmetric structure. A real crystal would probably trap them, on single anions or in bonds between two, and not be a magnetic metal."]}, "run_times": {"this_property": ["r²SCAN single point with force-theorem magnetic anisotropy, 2 runs (15 atoms, 240 k-points, spin-polarised): 36 s and 93 s (1,920-point k-mesh for the non-self-consistent bands) on 16 vCPUs (AMD EPYC).", "pymatgen, Ewald sums of magnetic dipoles: 1 s on 4 vCPUs (AMD EPYC).", "Together these used 34 vCPU-minutes."]}}